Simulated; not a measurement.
{"formula": "Rb2Sn3Br8", "space_group": "C2/m", "property": "band gap", "method": {"name": "HSE06, without phonons or spin–orbit coupling, but for the values that name the coupling", "program": "dft", "known_error": "In our tests on 31 oxides and halides of Zn, Cd, Ga, In, Ge, Sn or Sb, HSE06's gap was nearly always narrower than the measured one, by 0.55 eV on average."}, "notes": ["HSE06's band edges were sought on its k-mesh, at points where the ground state's bands lie at or near their edges, and where its own levels pointed to a narrower gap. So a place that symmetry doesn't fix is usually taken from those bands, and is only rough.", "The change that spin–orbit coupling makes to the gap is from HSE06 made self-consistent with it.", "Coordinates of k are in the reciprocal axes of the conventional cell."], "values": {"band_gap_eV": 3.27, "gap_type": "indirect", "valence_top_at": "near k = (0, 0.57, 0)", "conduction_bottom_at": "zone-boundary point k = (1, 0, 0)", "least_direct_gap_eV": 3.38, "least_direct_gap_at": "zone-boundary point k = (1, 0, 0)", "band_gap_with_spin_orbit_eV": 3.21, "least_direct_gap_with_spin_orbit_eV": 3.32}, "structure": {"cell": {"a": 16.364, "b": 8.265, "c": 7.73, "beta": 107.7}, "sites": [["Rb", "4i", 0.2613, 0, 0.8147], ["Sn", "2a", 0, 0, 0], ["Sn", "4h", 0, 0.2465, 0.5], ["Br", "4i", 0.1239, 0, 0.3768], ["Br", "4i", 0.393, 0, 0.5527], ["Br", "8j", 0.1056, 0.2471, 0.8858]], "relaxed_in": "r²SCAN+rVV10", "starting_structure": "a calculated one from the Alexandria database"}, "ground_state": {"method": "r²SCAN+rVV10", "program": "dft", "energy_above_hull_meV_per_atom": 69, "band_gap_eV": 2.79, "band_gap_with_spin_orbit_eV": 2.73, "magnetic_order": "none"}, "run_times": {"this_property": ["HSE06 single point with band energies, 2 runs (13 atoms): 12 s (8 k-points, bands at 1 k-point) and 1.9 min (24 k-points, bands at 8 k-points) on 16 vCPUs (Intel Xeon).", "HSE06+SOC single point with band energies (13 atoms, 8 k-points, bands at 1 k-point): 5.3 min on 16 vCPUs (Intel Xeon).", "Together these used 2.0 vCPU-hours."]}}